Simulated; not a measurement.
{"formula": "La2Mg6In3", "space_group": "P-62m", "property": "relaxed structure and formation energy", "method": {"name": "r²SCAN", "program": "dft", "known_error": "On alloys and other crystals with few anions or none in our tests, it missed measured formation enthalpies by 0.05 eV per atom and volumes by 1.5% on average. Its competing phases and elements may have used any of our builds. Put on one zero, their energies agreed within 0.13 meV per atom in nine of ten, but about one magnetic run in fifty ended in another state."}, "notes": ["A learned potential took the relaxation's first steps, and DFT finished it. No distortion of lower symmetry was looked for, except any that an order of spins or orbitals brings, so the crystal may be unstable against one.", "The hull is built from a list of measured and predicted phases of these elements, in the same method. Most of those were relaxed by a learned potential and then loosely by DFT, which in a few left the potential's cell as it was.", "The states at the Fermi level are averaged over about 0.1 eV.", "A label such as Mg1 counts that element's sites, in the structure's order.", "The formation energy is relative to double hcp La, hcp Mg and tetragonal In.", "Our list of phases has no other structure of this formula, so none was compared."], "structure": {"cell": {"a": 8.541, "c": 4.692}, "sites": [["La", "2c", "1/3", "2/3", 0], ["Mg", "3f", 0.2039, 0, 0], ["Mg", "3g", 0.7244, 0, 0.5], ["In", "3g", 0.3926, 0, 0.5]], "relaxed_in": "r²SCAN", "before_relaxation": {"source": "a calculated one from the Alexandria database", "space_group": "P-62m", "cell": {"a": 8.535, "c": 4.71}, "sites": [["La", "2c", "1/3", "2/3", 0], ["Mg", "3f", 0.2047, 0, 0], ["Mg", "3g", 0.7308, 0, 0.5], ["In", "3g", 0.3977, 0, 0.5]]}}, "values": {"formation_energy_eV_per_atom": -0.294, "energy_above_hull_meV_per_atom": 72, "cohesive_energy_eV_per_atom": 2.6, "band_gap_eV": 0.0, "states_at_fermi_level_per_eV_per_atom": 0.54, "unenhanced_sommerfeld_coefficient_mJ_per_K2_per_mol_of_atoms": 1.27, "density_g_per_cm3": 4.3, "volume_Å3_per_atom": 26.94, "magnetic_order": "none", "dimensions_of_bonding": 3, "is_polar": false, "nearest_neighbours_Å": {"Mg–In": 2.83, "La–In": 3.52}, "neighbours": {"La": "6 In at 3.52 Å and 9 Mg (3 at 3.53 and 6 at 3.91 Å)", "Mg1": "2 In at 2.85 Å, 6 Mg (2 at 3.02 and 4 at 3.16 Å) and 2 La at 3.53 Å", "Mg2": "3 In (1 at 2.83 and 2 at 2.98 Å), 4 Mg at 3.16 Å and 4 La at 3.91 Å", "In": "5 Mg (1 at 2.83, 2 at 2.85 and 2 at 2.98 Å) and 4 La at 3.52 Å"}, "lowest_mixture_of_other_formulas": [{"formula": "La3Mg4In4", "space_group": "Immm", "share_of_atoms": 0.5, "formation_energy_eV_per_atom": -0.523, "structure_is_from": "Alexandria"}, {"formula": "Mg", "share_of_atoms": 0.273}, {"formula": "LaMg2In2", "space_group": "I4/mmm", "share_of_atoms": 0.227, "formation_energy_eV_per_atom": -0.46, "structure_is_from": "OQMD"}], "energy_above_that_mixture_meV_per_atom": 72}, "notes_on_the_results": {"notes": ["No lower state came from starting with parallel or opposed spins. The first, coarse run had moments, which died in the relaxation."]}, "run_times": {"relaxation_and_ground_state": ["The learned potential PET-MAD, first guess at the structure, which DFT may not use (11 atoms): 13 s on 4 vCPUs (AMD EPYC).", "r²SCAN single point, 6 runs (11 atoms): from 13 s (128 k-points, light settings) to 32 s (45 k-points, spin-polarised) on 4 vCPUs, summing to 2.4 min.", "r²SCAN single point, 3 runs (22 atoms, spin-polarised, light settings): from 9 s (4×4×4 k-mesh) to 27 s (64 k-points) on 16 vCPUs, summing to 47 s.", "r²SCAN relaxation, 2 runs (11 atoms, 200 k-points, spin-polarised, 5 steps): 20 to 22 s each on 16 vCPUs (AMD EPYC).", "r²SCAN single point with band energies (11 atoms, 225 k-points, bands at 88 k-points): 13 s on 16 vCPUs (AMD EPYC).", "Together these used 38 vCPU-minutes."]}}